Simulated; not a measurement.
{"film": "NiAl", "face": "NiAl(100)", "precursor": "Ni(CO)4", "co_reactants": ["Al(CH3)3", "H2"], "about": "A calculated cycle of thermal atomic layer deposition (ALD), in growth on one face of the film itself, so it says nothing of nucleation on another material. Its values are calculated, and use a measurement only where they say so. The precursor and the process may never have been tried, and volatility wasn't calculated. * marks an adsorbed species, (g) a gas and (s) a solid. Formulas show which atoms are joined, and no multiple bonds.", "caveat": "In rev-vdW-DF2's tests of this slab with Cl, CO and an adatom, a finer k-mesh than the energies' moved an energy of adsorption by up to 0.02 eV (1.4%), a wider cell (where the site was the same) by 0.007 eV (0.4%), and more held layers by 0.03 eV (1.9%), where the percentages are of those energies' mean size.", "series": ["Thermal ALD on NiAl(100) with Al(CH3)3 and then H2, in which the metal's precursor changes", "Thermal ALD on NiAl(100) from Ni(CO)4, in which the co-reactant changes", "Thermal ALD from Ni(CO)4 and Al(CH3)3 and then H2, in which the film or its face changes"], "conditions": "Ni(CO)4 at 10 Pa for 2 s, then Al(CH3)3 at 100 Pa for 10 s, then H2 at 100 Pa for 10 s, each followed by 5 s in vacuum. Single Al(CH3)3 units are in equilibrium with larger molecules, which are taken to land as such units with no barrier.", "method": {"slab": "The slab was cut from the crystal at rev-vdW-DF2's lattice (a = 2.881 Å), and is 8.6 Å thick, with its lowest 57% of atoms held and Al outermost. In rev-vdW-DF2 its surface energy is 26% above that of the lowest face that was tried, (110), at chemical potentials midway between those of the film's equilibria with its two neighbouring solids.", "dft": "Plane-wave PAW DFT in our DFT code. Each adsorbed fragment and each step was calculated alone on a slab about 11 to 14 Å wide. Learned potentials proposed poses and paths, and rev-vdW-DF2 gave the structures and the adsorbates' harmonic vibrations. r²SCAN+rVV10, optB88-vdW and RPBE are single points on those. optB88-vdW is close kin to rev-vdW-DF2, so their agreement shows little. RPBE has no dispersion, and can leave a molecule unbound on those structures, which acts as a false barrier to its landing, so its kinetics means little for bulky precursors.", "network": "The steps were listed by rule: the loss of each ligand, the scissions of small fragments, chosen transfers of H and of ligands, and the ways to volatile products. A step outside that list may be faster. A metal complex or silane that any of our cycles doses is taken only in the pose in which it lands, even where a step makes it on the face. Some have a form that is lower by 0.2 to about 2 eV, so such a step can be far too slow. No step here joins C* to C2*, which can matter. The co-reactant by itself runs on all this cycle's steps, which depend on the precursor's ligands, so its own deposit, and whether growth counts as self-limited, can differ greatly between cycles on one face.", "rates": "Harmonic transition-state theory, on the adsorbates' own modes less a saddle's lowest, with those under 50 cm⁻¹ raised to that, and ideal gases with their full entropy. There's no tunnelling, and equivalent paths count once. Diffusion and a molecule's landing in its adsorbed state are assumed to have no barrier. An atom joins or leaves a solid, with no barrier, as a bare adatom. On a flat face a lone one usually lies well above the solid, so the last ligand may leave more easily at a real step or island. A metal atom can also do so with one of the face's O, as at a kink, and in a further run with one halogen. Either can give etching, which may or may not be real. Where DFT's layers of a compound film's own elements, or of Al or Zn, gather into islands, atoms also pass straight between those and the solids, which can speed etching as well as growth, though a step's values are a lone adatom's. Other atoms first have to leave theirs.", "simulation": "Our own mean-field rate equations, with 15 sites a nm² and nothing fitted to measurements, ran from the clean face for up to 100 cycles. Residues can go on building up for thousands, so even a growth that isn't marked as still changing may later fall, or stop. By-products never return, one with a metal, Si or B but no C or H leaves no faster than its vapour pressure in that functional allows (where it isn't also a reactant, and the calculated solids and 100 Pa of O2 can make it up; RPBE's is often many powers of ten above the others', and can give false etching), and the face keeps its structure. In a cycle, residues stay on top and block the face, and a solid that their chemical potentials favour is only noted. The precursor was also run by itself, on the steps that all its cycles on this face share, and once more with its metal's carbides, nitrides, oxides and phosphides free to grow and one atomic layer of the film within reach. Any carbon of its own can also become graphite, with no barrier, in a third such run, and in no other. In those three its own O, and its N except on a nitride, are crowded as its other fragments are. No other solid has a surface of its own, so the model can miss the growth of an oxide that ends a real window. The cycles ended sooner only where they repeated exactly, or were very slow to integrate. Any others are marked as still changing if their deposit varied by over 5% plus 0.005 atoms a nm² in the last 30, unless they swing. A swing's mean can depend on the time steps. The metal and each calculated compound of the film's two elements can grow, with no barrier to nucleation or to mixing, though a bare metal atom reaches a compound only through its pure solid, and one atomic layer of the earlier film can react in each cycle, or in the whole of a reactant's run by itself. Many windows rest on that depth. Bare foreign adatoms that are under 1e-20 a site name no solid, unless the face also holds islands of them, or bare carbon chains.", "crowding": "A fragment's binding weakens as in DFT's layers of it, or of one with the same two or more atoms other than H, and steeply beyond the densest, which a small cell can make too sharp for a large ligand. Any other, and NH3, is raised by the layer's spreading pressure times its van der Waals footprint, and if it's volatile by at most its binding. Any attraction in DFT's layers is left out, unless single atoms gather into islands. A gas with a calculated vapour pressure counts as volatile above 1e-4 Pa, a sharp switch that can itself start or stop the growth. Only this cycle's own layers lend their curves, so another cycle on this face may crowd the same fragment differently. A molecule that may lie on top of the layer takes almost no room, so one that evaporates slowly can pile up past a layer. A metal complex's saddle is raised as its reactants are, and any other by the mean of its two sides. There are no hydrogen bonds between unlike species, so NH3 and H2O are hindered too much. In 5678 of our rev-vdW-DF2 calculations of a fragment or a saddle in a layer of another, made after this rule was chosen, the mean rise was 0.52 eV, and 0.80 eV by this rule, whose mean error was 0.50 eV (77% of the rises' mean size). 40% of those layers were of O, CO, Cl or F, and 75% on pure metals. A full layer can jam, since a step's products need their whole size in it, which can give a false lack of growth. Growth can be very sensitive to those sizes: making one residue 7% smaller cut one cycle's a hundredfold, and giving fragments that differ only in H their own sizes, in place of one, moved some onsets by over 200 K, in several functionals alike. The model also assumes that H crowds only H, that bare metal atoms crowd only each other, that a co-reactant's own O, N, halogen, Si, B, Al or Zn species crowd only each other (but for O beside a halide or oxide precursor), and that all the rest crowd each other. In DFT's layers those groups do crowd each other. The assumption stands in for a real layer's defects and for reactions on top of it, so the groups' amounts can add up to more than a real face holds. One further run has a single group."}, "checks_against_measurements": ["This model missed our pass mark against published processes (70% of each outcome right, and temperatures within 50 K, better than guessing their median and 75% in order). So did an earlier version, whose cases guided its changes. It ran at its own doses, on flat faces, and is fitted to no case, but wasn't built blind to any. Growth counted, self-limited or not, at any temperature that the paper tried, unless one foreign solid stayed favoured. The figures are rev-vdW-DF2's. Its new cases are too few for a pass. Of 6 processes that grew the metal, it grew it in 3, but all of those are just old cases with one more dose. In 6 that grew an oxide or a nitride, it grew no metal, but nothing else either. For 7 precursors, its temperatures of decomposition were a mean 219 K from the published ones (42% of the absolute temperature; +162 K with its sign), or 120 K (23%; +40 K) if their carbon can become graphite, against 85 K for guessing their median. Many of the published ones are only upper bounds, and one is disputed. On the old cases, which are no test of the changes, it grew the metal in 19 of the 24 that did (RPBE in 4, and rev-vdW-DF2 in 2 if every adsorbate crowds every other), and wrongly in 3 of the 11 that didn't. It was off by 78 K (16%; +58 K) in 18 lowest reported temperatures of growth, against 47 K for guessing, and by 267 K (50%; +255 K) in 8 of decomposition, or 126 K (24%; +37 K) with graphite, against 86 K. Temperatures outside 50 to 650 °C count as those ends, and without graphite 9 of the 15 precursors didn't decompose below 650 °C. Most of the processes that grew the metal burn the ligands of Ru, Rh or Ir, and none confirms the model's growth from a chloride, or of a silicide or an aluminide.", "The model also missed our pass mark on published processes for Co, Cu, Ni, Pt, W and four nitrides, with no silicide or aluminide among them. They were listed beforehand, but the model was then changed after runs on closely related cycles, and a few weren't calculated. In rev-vdW-DF2 it grew the metal in 13 of 15 that did (7 if every adsorbate crowds every other, and 4 in RPBE), though two of those were only a Cu precursor's own decomposition. The count stayed at 13 until more of nitrogen's steps were added, which made it 14, but that came after these results had been seen, so the gain is no test. It grew the metal in just 2 of 12 more that had been set aside as poorer tests. It grew a conducting nitride in 2 of 10 that did, and only from 450 °C. Of 28 that gave an oxide, another nitride or nothing, it wrongly grew the conductor in 11 (4 with that crowding), and nothing in 14. With O₂ or O₃ as the only co-reactant, all 12 processes of Co, Cu, Ni and W really gave oxides, but it gave the metal in 7. It was off by a mean 122 K (23% of the absolute temperature; +89 K with its sign) in 11 lowest reported temperatures of growth, most of all on the nitrides, against 79 K for guessing their median. In 11 temperatures of decomposition, many only bounds and none on Cu or Ni, it was off by 264 K (51%; +264 K), or 135 K (26%; +84 K) with graphite, against 66 K. Those figures count as 650 °C the 2 that didn't grow below that, and the 7 that didn't decompose (1 with graphite).", "Against the tabulated enthalpies of 26 whole reactions of 12 precursors (halides, carbonyls and RuO₄), for each molecule of precursor, the mean absolute error was 1.57 eV (47% of the mean size) in rev-vdW-DF2, 1.59 (47%) in r²SCAN+rVV10, 1.94 (57%) in optB88-vdW and 1.76 (52%) in RPBE. Every one was too far uphill in every method, so the methods' spread doesn't show this error. VASP repeated three of them in all but RPBE, and was a further 0.05 to 0.36 eV uphill (2% to 13% of the error). In rev-vdW-DF2, 93 differences between them of over 0.3 eV (5.1 on average) were 15% off, and 95% had the right sign. So rev-vdW-DF2 missed our pass mark (0.5 eV and 15%). For 3 that burn two precursors' ligands, the mean absolute error was 5.53 eV (8.9% of the mean size) in rev-vdW-DF2, 4.46 (7.1%) in r²SCAN+rVV10, 5.67 (9.1%) in optB88-vdW and 4.88 (7.8%) in RPBE. So rev-vdW-DF2 missed our pass mark (the same).", "Against 15 barriers of small molecules on Ru, Rh, Ir and NiAl, derived from measurements (three are those of functionals that match molecular beams, one of them RPBE), the mean absolute error was 0.41 eV (46% of the mean size) in rev-vdW-DF2, 0.50 (55%) in r²SCAN+rVV10, 0.35 (39%) in optB88-vdW and 0.16 (18%) in RPBE. On average rev-vdW-DF2 put the 7 from the gas 0.56 eV (77%) too low, the 5 splittings on the surface 0.29 eV (31%) too low and the 3 recombinations 0.28 eV (22%) too high. In rev-vdW-DF2, 29 differences between them of over 0.2 eV (0.87 on average) were 58% off, and 86% had the right sign. So rev-vdW-DF2 missed our pass mark (0.2 eV and 25%, with differences under 50% off and 85% right in sign). RPBE met it. Trends between faces are barely tested. No measured case had a halogen, a precursor or a large ligand, or was on Mo or a silicide.", "Against 9 binding energies of H, O and small molecules on Ru, Rh and Ir, derived from measurements, the mean absolute error was 0.33 eV (29% of the mean size) in rev-vdW-DF2, 0.49 (43%) in r²SCAN+rVV10, 0.33 (29%) in optB88-vdW and 0.29 (25%) in RPBE. In rev-vdW-DF2, all of them were too strong. RPBE's error is mostly that of NH₃ and two alkanes, which it binds too weakly or not at all. In rev-vdW-DF2, 7 differences between them of over 0.2 eV (0.61 on average) were 25% off, and 100% had the right sign. So rev-vdW-DF2 missed our pass mark (0.2 eV and 25%, with differences under 50% off and 85% right in sign). Trends between faces are barely tested. No measured case had a halogen, a precursor or a large ligand, or was on Mo or a compound."], "this_network": {"fragments": 46, "steps": {"with a saddle": 62, "with no saddle on their lowest proposed path": 3, "with an estimated top": 4}, "layers": 13}, "how_steps_are_given": "Each functional's list is the reaction energy and the barrier (electronic, in eV), and log10 of the rate constant per second at 200, 300 and 400 °C. All are for the bare face, and count from reactants that lie apart, so crowding changes them. A rate is the constant times each reactant's coverage, and a landing's is for one site at its dose's pressure. The bonds and the prefactor are rev-vdW-DF2's, and the prefactor goes with the electronic barrier at 300 °C. The lists of fastest steps rank only scissions, chosen transfers and desorption, and not additions or most other reverse steps, which may be faster.", "cycle": {"simulation": "rev-vdW-DF2's at 250 °C", "outcome": "unlimited growth, off the film's composition, with solid C favoured; the precursor by itself deposits more if its residues can form Ni3C (which is unstable to its elements at 300 °C, and so stands for an impure film)", "its last cycle's balance for each Ni atom, to two figures, without traces but with side reactions, which an endless supply of gas can make huge": "Ni(CO)4(g) + 0.4 Al(CH3)3(g) → 0.049 Ni5Al3(s) + 0.25 Ni3Al(s) + 4 CO(g) + 1.2 CH3(g)", "route": "One closed route along that cycle's net flows, for one unit of Ni3Al. Others run beside it, so its net reaction needn't be the balance. On balance this route takes up no H2.", "net": {"reaction": "3 Ni(CO)4(g) + Al(CH3)3(g) → Ni3Al(s) + 12 CO(g) + 3 CH3(g)", "electronic energy, and free energy at 200, 300 and 400 °C with each gas at 1 bar, in eV": {"rev-vdW-DF2": [12.16, 4.23, 2.75, 1.29], "r²SCAN+rVV10": [12.07, 4.14, 2.66, 1.2], "optB88-vdW": [11.93, 4.0, 2.52, 1.06], "RPBE": [11.3, 3.37, 1.88, 0.42]}, "agreement": "The functionals agree on the sign at 300 °C, where they differ by up to 0.87 eV, or 35% of its mean size.", "by_other_methods": {"about": "Enthalpy at 298 K, partly from measurement. The gases and the solid's free atoms are in each method, in Gaussians, with rev-vdW-DF2's vibrations. The atoms condense by their elements' measured enthalpies of sublimation (CRC Handbook, 2000), and a compound forms from its elements in rev-vdW-DF2. It has no spin–orbit coupling, whose lowering of a heavy atom would put deposition further downhill. No rate or simulation uses it. Against the tabulated enthalpies of 12 reductions of gaseous halides and oxides by H₂, the mean absolute error was 0.46 eV (20% of the mean size) in ωB97M-V, 0.55 (23%) in ωB97M(2) and 0.35 (15%) in CCSD(T). So ωB97M-V missed our pass mark (0.5 eV and 15%). On the 26 reactions by which the slabs' methods were checked, the mean absolute error was 0.72 eV (21% of the mean size) in ωB97M-V, 0.85 (25%) in ωB97M(2) and 0.32 (9.4%) in CCSD(T). On the 3 that burn ligands, the mean absolute error was 1.68 eV (2.7% of the mean size) in ωB97M-V, 1.68 (2.7%) in ωB97M(2) and 0.32 (2.1%) in CCSD(T) (on the 1 that gave a value). No scored case had Rh or Ir. The double hybrid ωB97M(2) can break down on Ni and Co complexes: it gives 4.0 eV for Ni(CO)4 → Ni + 4 CO, over twice CCSD(T)'s 1.9. No scored case had Co.", "enthalpy_at_25_°C_eV": {"CCSD(T)": 8.9, "ωB97M-V": 5.8, "ωB97M(2)": 15.58}}}, "doses": [{"dose": "Ni(CO)4", "sum": "3 Ni(CO)4(g) → 3 Ni* + 12 CO(g)", "steps": [{"step": "Ni(CO)4(g) → Ni(CO)4*", "times": "3", "rev-vdW-DF2": [-2.13, 0.0, 3.8, 3.7, 3.7], "r²SCAN+rVV10": [-2.44, 0.0, 3.8, 3.7, 3.7], "optB88-vdW": [-2.21, 0.0, 3.8, 3.7, 3.7], "RPBE": [-0.58, 0.0, 3.8, 3.0, 2.3]}, {"step": "Ni(CO)4* → Ni(CO)3* + CO*", "times": "3", "note": "Its lowest proposed path had no saddle. Any further barrier is the height of a pose on that path over the lowest one.", "rev-vdW-DF2": [-1.05, 0.0, 13.0, 13.1, 13.1], "r²SCAN+rVV10": [-1.05, 0.05, 12.6, 12.7, 12.8], "optB88-vdW": [-1.03, 0.0, 13.0, 13.1, 13.1], "RPBE": [-1.06, 0.0, 13.0, 13.1, 13.1], "log10_prefactor": 13.1}, {"step": "Ni(CO)3* → Ni(CO)2* + CO*", "times": "3", "rev-vdW-DF2": [-1.46, 0.01, 12.5, 12.5, 12.5], "r²SCAN+rVV10": [-1.73, 0.0, 12.6, 12.6, 12.6], "optB88-vdW": [-1.47, 0.02, 12.4, 12.4, 12.5], "RPBE": [-1.16, 0.0, 12.6, 12.6, 12.6], "bonds_at_the_saddle": "Ni–C 2.12 Å", "log10_prefactor": 12.6}, {"step": "Ni(CO)2* → Ni(CO)* + CO*", "times": "3", "rev-vdW-DF2": [-0.27, 0.73, 5.2, 6.6, 7.5], "r²SCAN+rVV10": [-0.2, 0.92, 3.3, 4.9, 6.1], "optB88-vdW": [-0.36, 0.66, 6.0, 7.2, 8.0], "RPBE": [0.09, 0.73, 5.2, 6.6, 7.5], "bonds_at_the_saddle": "Ni–C 2.69 Å", "log10_prefactor": 13.0}, {"step": "Ni(CO)* → Ni* + CO*", "times": "3", "rev-vdW-DF2": [0.23, 1.1, 1.2, 3.2, 4.6], "r²SCAN+rVV10": [0.27, 1.28, -0.7, 1.7, 3.3], "optB88-vdW": [0.16, 1.06, 1.6, 3.6, 4.9], "RPBE": [0.59, 1.1, 1.2, 3.2, 4.6], "bonds_at_the_saddle": "Ni–C 2.65 Å", "log10_prefactor": 12.9}, {"step": "CO* → CO(g)", "times": "12", "rev-vdW-DF2": [1.83, 1.83, -2.1, 1.2, 3.5], "r²SCAN+rVV10": [2.04, 2.04, -4.4, -0.7, 1.9], "optB88-vdW": [1.85, 1.85, -2.3, 1.0, 3.4], "RPBE": [1.1, 1.1, 5.6, 7.6, 8.9], "log10_prefactor": 17.3}]}, {"dose": "Al(CH3)3", "sum": "Al(CH3)3(g) + 3 Ni* → Ni3Al(s) + 3 CH3(g)", "steps": [{"step": "Al(CH3)3(g) → Al(CH3)3*", "rev-vdW-DF2": [-1.49, 0.0, 5.0, 4.9, 4.9], "r²SCAN+rVV10": [-1.74, 0.0, 5.0, 4.9, 4.9], "optB88-vdW": [-1.47, 0.0, 5.0, 4.9, 4.9], "RPBE": [-0.5, 0.0, 3.9, 3.2, 2.8]}, {"step": "Al(CH3)3* → Al(CH3)2* + CH3*, with no saddle by assumption", "note": "Many starts of Al(CH3)3* fell apart as they relaxed on the learned potential PET-MAD, so the simulation lets it split and rejoin with no saddle, beside any path that has one. DFT didn't test that.", "reaction_energy_eV": {"rev-vdW-DF2": -0.74, "r²SCAN+rVV10": -0.69, "optB88-vdW": -0.77, "RPBE": -0.96}}, {"step": "Al(CH3)2* → Al(CH3)* + CH3*", "rev-vdW-DF2": [-0.82, 0.06, 11.9, 12.0, 12.1], "r²SCAN+rVV10": [-0.79, 0.16, 10.8, 11.1, 11.3], "optB88-vdW": [-0.89, 0.01, 12.4, 12.4, 12.4], "RPBE": [-0.97, 0.07, 11.7, 11.9, 12.0], "bonds_at_the_saddle": "Al–C 2.98 Å", "log10_prefactor": 12.5}, {"step": "Al(CH3)* → Al* + CH3*", "note": "Its top isn't a converged saddle, but is held where a learned potential's was.", "rev-vdW-DF2": [-0.22, 0.78, 3.4, 4.8, 5.8], "r²SCAN+rVV10": [-0.27, 0.82, 3.0, 4.5, 5.5], "optB88-vdW": [-0.23, 0.81, 3.1, 4.6, 5.6], "RPBE": [0.01, 1.11, 0.0, 2.0, 3.4], "log10_prefactor": 11.7}, {"step": "CH3* → CH3(g)", "times": "3", "rev-vdW-DF2": [2.71, 2.71, -12.1, -7.3, -4.0], "r²SCAN+rVV10": [2.61, 2.61, -11.1, -6.5, -3.3], "optB88-vdW": [2.72, 2.72, -12.2, -7.4, -4.1], "RPBE": [2.31, 2.31, -7.9, -3.9, -1.0], "log10_prefactor": 16.5}, {"step": "Ni* → Ni(s)", "times": "3", "reaction_energy_eV": {"rev-vdW-DF2": 0.21, "r²SCAN+rVV10": -0.05, "optB88-vdW": 0.28, "RPBE": 0.38}}, {"step": "3 Ni(s) + Al* → Ni3Al(s)", "reaction_energy_eV": {"rev-vdW-DF2": -1.22, "r²SCAN+rVV10": -1.18, "optB88-vdW": -1.15, "RPBE": -1.18}}]}]}, "competing_reactions": {"fastest_steps_of_each_reactant_and_ligand": {"Ni(CO)4*": [{"step": "Ni(CO)4* → Ni(CO)3* + CO*", "values": "as above"}, {"step": "Ni(CO)4* → Ni(CO)4(g)", "rev-vdW-DF2": [2.13, 2.13, -3.7, 0.2, 2.9], "r²SCAN+rVV10": [2.44, 2.44, -7.0, -2.5, 0.6], "optB88-vdW": [2.21, 2.21, -4.6, -0.5, 2.3], "RPBE": [0.58, 0.58, 12.8, 13.1, 13.1], "log10_prefactor": 18.9}], "Al(CH3)3*": [{"step": "Al(CH3)3* → Al(CH3)2* + CH3*", "rev-vdW-DF2": [-0.74, 0.01, 12.4, 12.4, 12.4], "r²SCAN+rVV10": [-0.69, 0.13, 11.2, 11.4, 11.6], "optB88-vdW": [-0.77, 0.0, 12.7, 12.6, 12.6], "RPBE": [-0.96, 0.0, 13.0, 12.9, 12.9], "bonds_at_the_saddle": "Al–C 3.02 Å", "log10_prefactor": 12.5}, {"step": "Al(CH3)3* → Al(CH3)3(g)", "rev-vdW-DF2": [1.49, 1.49, 3.5, 6.1, 7.9], "r²SCAN+rVV10": [1.74, 1.74, 0.9, 3.9, 6.0], "optB88-vdW": [1.47, 1.47, 3.7, 6.2, 8.0], "RPBE": [0.5, 0.5, 13.0, 13.1, 13.1], "log10_prefactor": 19.2}], "H2*": [{"step": "H2* → H2(g)", "rev-vdW-DF2": [0.04, 0.04, 11.3, 11.2, 11.1], "r²SCAN+rVV10": [0.03, 0.03, 11.4, 11.3, 11.2], "optB88-vdW": [0.05, 0.05, 11.2, 11.1, 11.0], "RPBE": [0.0, 0.0, 11.7, 11.5, 11.4], "log10_prefactor": 11.5}, {"step": "H2* → 2 H*", "rev-vdW-DF2": [-1.0, 0.2, 8.2, 8.5, 8.6], "r²SCAN+rVV10": [-1.13, 0.22, 7.9, 8.3, 8.5], "optB88-vdW": [-1.07, 0.22, 8.0, 8.3, 8.5], "RPBE": [-0.84, 0.32, 6.9, 7.4, 7.7], "bonds_at_the_saddle": "H–H 0.83 Å", "log10_prefactor": 10.2}], "CO*": [{"step": "CO* → C* + O*", "rev-vdW-DF2": [-1.71, 0.45, 8.3, 9.1, 9.7], "r²SCAN+rVV10": [-1.8, 0.53, 7.5, 8.4, 9.1], "optB88-vdW": [-1.84, 0.38, 9.0, 9.7, 10.2], "RPBE": [-1.76, 0.46, 8.1, 9.0, 9.6], "bonds_at_the_saddle": "C–O 2.03 Å", "log10_prefactor": 13.0}, {"step": "CO* → CO(g)", "values": "as above"}], "CH3*": [{"step": "CH3* → CH2* + H*", "rev-vdW-DF2": [-0.2, 1.3, -0.3, 1.8, 3.4], "r²SCAN+rVV10": [-0.18, 1.35, -0.9, 1.4, 2.9], "optB88-vdW": [-0.26, 1.34, -0.7, 1.5, 3.0], "RPBE": [-0.08, 1.41, -1.5, 0.8, 2.5], "bonds_at_the_saddle": "C–H 1.59 Å", "log10_prefactor": 13.2}, {"step": "CH3* → CH3(g)", "values": "as above"}]}, "the_precursor_alone": {"about": "One dose and purge of the precursor on the clean face at 400 °C, in rev-vdW-DF2's simulation.", "gases_given_off_less_taken_up_per_nm2": {"CO(g)": 7000, "Ni(CO)4(g)": -1800}, "left_on_each_nm2": {"Ni*": 12, "O*": 5.2, "C*": 5.2}, "one_of_its_routes": "Ni(CO)4(g) → Ni(s) + 4 CO(g)", "steps": [{"step": "Ni(CO)4(g) → Ni(CO)4*", "values": "as above"}, {"step": "Ni(CO)4* → Ni(CO)3* + CO*", "values": "as above"}, {"step": "Ni(CO)3* → Ni(CO)2* + CO*", "values": "as above"}, {"step": "Ni(CO)2* → Ni(CO)* + CO*", "values": "as above"}, {"step": "Ni(CO)* → Ni* + CO*", "values": "as above"}, {"step": "CO* → CO(g)", "times": "4", "values": "as above"}, {"step": "Ni* → Ni(s)", "values": "as above"}]}, "by_thermodynamics": {"about": "Each reactant's most favourable overall reaction by itself or with the film, whatever its rate, among the calculated solids and this network's gases, by rev-vdW-DF2's free energy at 300 °C.", "Ni(CO)4": {"reaction": "49/6 NiAl(s) + Ni(CO)4(g) → 11/6 Ni5Al3(s) + 4/3 Al2O3(s) + 4 C(s)", "electronic energy, and free energy at 200, 300 and 400 °C with each gas at 1 bar, in eV": {"rev-vdW-DF2": [-13.51, -11.48, -11.09, -10.68], "r²SCAN+rVV10": [-14.37, -12.34, -11.94, -11.54], "optB88-vdW": [-14.27, -12.24, -11.84, -11.44], "RPBE": [-9.69, -7.66, -7.27, -6.86]}, "agreement": "The functionals agree on the sign at 300 °C, where they differ by up to 4.67 eV, or 44% of its mean size."}, "Al(CH3)3": {"reaction": "2 NiAl(s) + Al(CH3)3(g) → Ni2Al3(s) + 3/4 C(s) + 9/4 CH4(g)", "electronic energy, and free energy at 200, 300 and 400 °C with each gas at 1 bar, in eV": {"rev-vdW-DF2": [-1.76, -2.04, -2.1, -2.16], "r²SCAN+rVV10": [-1.78, -2.06, -2.12, -2.18], "optB88-vdW": [-1.71, -1.98, -2.04, -2.1], "RPBE": [-1.58, -1.86, -1.92, -1.98]}, "agreement": "The functionals agree on the sign at 300 °C, where they differ by up to 0.20 eV, or 10% of its mean size."}, "H2": "none"}, "decomposition_in_the_gas": {"method": "Single points in Gaussian bases in our DFT code, on PBE0-D3(BJ) structures, for the single steps that a search with the learned potential OrbMol-v2 found likeliest. Saddles have transition-state theory's rates, and bonds that break without one a ceiling, from rejoining at every collision. The rates are for 10 Pa of the vapour in 100 Pa of N2, and are forward ones alone, so less is lost where the products rejoin. Surfaces, chains and routes of several steps aren't counted, and can be far faster. Against 5 measured rates of silanes' and aluminium alkyls' eliminations at high pressure, the rates were off by a mean factor of 18.1 in ωB97M-V, 19.8 in PBE0-D3(BJ) and 86.0 in r²SCAN-D4. As free-energy barriers, in ωB97M-V, 8 differences between them of over 0.2 eV (0.68 on average) were 29% off, and 100% had the right sign. So ωB97M-V missed our pass mark (tenfold, with differences under 50% off and 85% right in sign). No transition metal's rate was checked, nor the slowing at low pressure. These rates aren't in the simulation.", "Ni(CO)4": {"fastest_at_400_°C": "Ni(CO)4 → Ni(CO)3 + CO", "doubts": ["Some of these results are doubtful; see the notes after them."], "log10 of a ceiling on the calculated channels' forward rate per second at 200, 300 and 400 °C": {"ωB97M-V": [4.4, 5.4, 6.0], "PBE0-D3(BJ)": [3.4, 4.7, 5.5], "r²SCAN-D4": [1.8, 3.6, 4.7], "ωB97M(2)": [0.3, 2.5, 3.9], "CCSD(T)": [2.6, 4.2, 5.1]}, "notes_on_the_results": {"doubts": ["ωB97M-V's energy of Ni(CO)4 → Ni(CO)3 + CO is 29 kJ/mol below CCSD(T)'s 131 (both electronic), so the main value is unsure."]}}, "Al(CH3)3": {"fastest_at_400_°C": "Al(CH3)3 → Al(CH3)2 + CH3", "log10 of a ceiling on the calculated channels' forward rate per second at 200, 300 and 400 °C": {"ωB97M-V": [-21.6, -14.8, -9.9], "PBE0-D3(BJ)": [-18.9, -12.6, -8.1], "r²SCAN-D4": [-17.6, -11.4, -7.1], "ωB97M(2)": [-21.1, -14.3, -9.6], "CCSD(T)": [-20.3, -13.7, -9.0]}}, "H2": {"fastest_at_400_°C": "H2 → 2 H", "log10 of a ceiling on the calculated channels' forward rate per second at 200, 300 and 400 °C": {"ωB97M-V": [-39.8, -31.6, -25.8], "PBE0-D3(BJ)": [-38.0, -30.1, -24.5], "r²SCAN-D4": [-39.4, -31.3, -25.6], "ωB97M(2)": [-39.8, -31.6, -25.8], "CCSD(T)": [-40.2, -31.9, -26.1]}}}}, "simulated_growth": {"about": "Simulated every 25 °C. Growth is the metal's atoms a nm² in the last cycle, and counts from 0.15. It's unlimited, as in chemical vapour deposition, if it's over 30 or if a dose of the precursor by itself still deposits over a quarter as much after 200 to 1,900 s of it, on the shared steps, which lack any traps or routes that this cycle's add. That deposit may then still be changing, by tenfold or more. What one reactant deposits otherwise is named at about that share, and etching is a net loss of the metal. Such rates assume an endless supply of gas. Self-limited growth needn't be saturated, since the cycle may clear the residues that stop a reactant by itself. A window is where growth is self-limited, the metal's share of the deposit is within 9 at.% of the film's, the precursor doesn't go on depositing with its residues, and no foreign solid is named. One is named only if it's favoured at the end of every dose (in unlimited growth, of the precursor's), among the elements and the incomplete set of compounds, nearly all binary, that were calculated. The face also has to hold over one atom a nm² of each of its foreign elements, even if only in whole ligands, so a solid may be favoured within a window too. Of several, the one that gains most for each of its atoms is named, though another may be more stable. Where the cycles swing, and no solid passes that test in all of them, one that passes it in over half of them is named. All four functionals put every checked deposition from a halide, a carbonyl or RuO4 too far uphill, by about half of its enthalpy's mean size, so a lack of growth, or etching, may be false even where they agree.", "doubt": "Any metal from the precursor by itself grows at this compound face's rates, though it would soon cover the face, so such growth may be false. The precursor's carbon has no sink in the model's main runs, so any that stays shuts the face, and limits the growth by assumption. A lack of deposition by the precursor alone, or a window's upper end, is therefore no sign that it's stable. In the other limit, if its carbon can also become graphite with no barrier, which may be too easy, the precursor alone first goes on depositing at 125 °C in rev-vdW-DF2. Only bare C atoms and chains become graphite, so any other fragments can jam the face, and delay that by over 100 K. At 250 to 275 °C in r²SCAN+rVV10; 375 °C in optB88-vdW the cycles don't settle, but swing, and their mean is given. Such swings need the model's uniform layer, and may not be real. Near or below the simulated amounts of O*, DFT's layers rebuild the face or react, so their saturation is unsure, and a real face may go on reacting.", "rev-vdW-DF2": {"outcomes": {"50 to 75 °C": "no growth of NiAl, with solid C favoured", "100 to 175 °C": "no growth of NiAl, with solid C favoured; the precursor by itself deposits more if its residues can form Ni3C (which is unstable to its elements at 300 °C, and so stands for an impure film)", "200 °C": "no growth of NiAl, with solid C favoured", "225 °C": "no growth of NiAl, with solid C favoured; the precursor by itself deposits more if its residues can form Ni3C (which is unstable to its elements at 300 °C, and so stands for an impure film)", "250 to 275 °C": "unlimited growth, off the film's composition, with solid C favoured; the precursor by itself deposits more if its residues can form Ni3C (which is unstable to its elements at 300 °C, and so stands for an impure film)", "300 to 350 °C": "unlimited growth, off the film's composition, with solid C favoured", "375 °C": "unlimited growth, off the film's composition", "400 °C": "unlimited growth, off the film's composition, with solid C favoured", "425 °C": "unlimited growth, off the film's composition, with solid C favoured; a dose converts or removes nearly all of the main solid within reach, so the amounts may depend on that assumed depth", "450 °C": "unlimited growth, with solid C favoured; a dose converts or removes nearly all of the main solid within reach, so the amounts may depend on that assumed depth", "475 to 500 °C": "unlimited growth, off the film's composition, with solid C favoured; a dose converts or removes nearly all of the main solid within reach, so the amounts may depend on that assumed depth", "525 °C": "unlimited growth, off the film's composition, with solid C favoured; a dose converts or removes nearly all of the main solid within reach, so the amounts may depend on that assumed depth; the co-reactant by itself, from the clean face, goes on depositing its own metal", "550 to 650 °C": "unlimited growth, off the film's composition, with solid C favoured; the co-reactant by itself, from the clean face, goes on depositing its own metal"}, "°C": [100, 150, 200, 250, 300, 350, 400], "Ni in a cycle": [0.0077, 0, 0.016, 6.4, 210, 390, 570], "Al in a cycle": [0.013, 0, 0.022, 2.6, 13, 31, 210], "Ni from the precursor alone, with no sink for its carbon": [0.13, 5.1, 72, 95, 1.9, 8.2, 41], "the same if its residues can form solids": [0.16, 6.9, 73, 200, 7.0, 0.84, 0.36], "Ni from the precursor alone, if its residues can form solids, and its carbon graphite, with no barrier": [0.13, 5.5, 68, 200, 6.9, 0.84, 0.36], "atoms from Al(CH3)3 alone, in one dose after a long exposure of the clean face": [0, 0, 0, 0.019, 0.013, 0.36, 3.6], "still_changing_in_the_last_cycle": "75 to 100, 175 to 225 and 325 to 375 °C", "earlier_cycles_that_did_grow_where_the_last_doesn't,_if_ten_or_more": {"75 °C": 25, "100 °C": 37, "200 °C": 10, "225 °C": 22}, "C left in broken ligands by its first dose": [1.6, 2.3, 2.2, 2.5, 2.9, 4.8, 5.2], "at_225_°C_where_the_cycles_give_no_growth": {"left_on_each_nm2": {"CH2*": 7.5, "Al(CH3)*": 3.1, "O*": 2.4, "Al*": 1.2}, "most_limiting_step": "The face is still slowly filling with C, of which the doses remove less than they bring."}}, "r²SCAN+rVV10": {"outcomes": {"50 to 125 °C": "no growth of NiAl, with solid C favoured", "150 to 225 °C": "no growth of NiAl, with solid C favoured; the precursor by itself deposits more if its residues can form Ni3C (which is unstable to its elements at 300 °C, and so stands for an impure film)", "250 °C": "unlimited growth, off the film's composition, with solid C favoured; the precursor by itself deposits more if its residues can form Ni3C (which is unstable to its elements at 300 °C, and so stands for an impure film)", "275 °C": "unlimited growth, with solid C favoured; the precursor by itself deposits more if its residues can form Ni3C (which is unstable to its elements at 300 °C, and so stands for an impure film)", "300 to 325 °C": "unlimited growth, off the film's composition, with solid C favoured; the precursor by itself deposits more if its residues can form Ni3C (which is unstable to its elements at 300 °C, and so stands for an impure film)", "350 °C": "unlimited growth, off the film's composition, with solid C favoured; the co-reactant by itself, from the clean face, goes on depositing its own metal; the precursor by itself deposits more if its residues can form Ni3C (which is unstable to its elements at 300 °C, and so stands for an impure film)", "375 °C": "unlimited growth, off the film's composition, with solid C favoured; a dose converts or removes nearly all of the main solid within reach, so the amounts may depend on that assumed depth; the co-reactant by itself, from the clean face, goes on depositing its own metal; the precursor by itself deposits more if its residues can form Ni3C (which is unstable to its elements at 300 °C, and so stands for an impure film)", "400 to 425 °C": "unlimited growth, off the film's composition, with solid C favoured; the co-reactant by itself, from the clean face, goes on depositing its own metal", "450 to 600 °C": "unlimited growth, off the film's composition, with solid C favoured; a dose converts or removes nearly all of the main solid within reach, so the amounts may depend on that assumed depth; the co-reactant by itself, from the clean face, goes on depositing its own metal", "625 to 650 °C": "unlimited growth, off the film's composition, with solid C favoured; the co-reactant by itself, from the clean face, goes on depositing its own metal"}, "°C": [100, 150, 200, 250, 300, 350, 400], "Ni in a cycle": [0.012, 0, 0.008, 0.35, 8.9, 13, 20], "Al in a cycle": [0.012, 0, 0.022, 0.52, 14, 24, 90], "Ni from the precursor alone, with no sink for its carbon": [0, 0.15, 1.9, 10, 110, 36, 27], "the same if its residues can form solids": [0, 0.18, 2.6, 17, 170, 100, 4.2], "Ni from the precursor alone, if its residues can form solids, and its carbon graphite, with no barrier": [0, 0.15, 2.6, 17, 170, 98, 4.2], "atoms from Al(CH3)3 alone, in one dose after a long exposure of the clean face": [0, 0, 0.013, 0.024, 0.73, 6.6, 55], "still_changing_in_the_last_cycle": "150 and 200 °C", "earlier_cycles_that_did_grow_where_the_last_doesn't,_if_ten_or_more": {"150 °C": 36}, "where_the_layer_swings_from_cycle_to_cycle_so_that_the_last_ones'_mean_is_given": "250 to 275 °C", "C left in broken ligands by its first dose": [1.1, 1.5, 2.0, 2.7, 2.7, 2.7, 4.2], "at_225_°C_where_the_cycles_give_no_growth": {"left_on_each_nm2": {"CH2*": 7.2, "Al(CH3)*": 5.6, "Al*": 4.1, "O*": 2.7}, "most_limiting_step": "CH3* → CH3(g), in the dose and purge of Al(CH3)3. Its barrier on the bare face is 2.61 eV. Made ten times faster both ways, it raises the growth a few cycles later from 0.058 to 0.18, the most of 12 tried that pile up no residue. Over the last 20 of 200 more cycles the mean growth is 0.18 with that haste, and 0.058 without."}}, "optB88-vdW": {"outcomes": {"50 °C": "no growth of NiAl, with solid C favoured", "75 °C": "self-limited growth, off the film's composition, with solid C favoured", "100 °C": "unlimited growth, off the film's composition, with solid C favoured; the precursor by itself deposits more if its residues can form Ni3C (which is unstable to its elements at 300 °C, and so stands for an impure film)", "125 to 275 °C": "no growth of NiAl, with solid C favoured; the precursor by itself deposits more if its residues can form Ni3C (which is unstable to its elements at 300 °C, and so stands for an impure film)", "300 to 375 °C": "unlimited growth, off the film's composition, with solid C favoured", "400 to 475 °C": "unlimited growth, off the film's composition, with solid C favoured; the co-reactant by itself, from the clean face, goes on depositing its own metal", "500 to 550 °C": "unlimited growth, off the film's composition, with solid C favoured; a dose converts or removes nearly all of the main solid within reach, so the amounts may depend on that assumed depth; the co-reactant by itself, from the clean face, goes on depositing its own metal", "575 to 650 °C": "unlimited growth, off the film's composition, with solid C favoured; the co-reactant by itself, from the clean face, goes on depositing its own metal"}, "°C": [100, 150, 200, 250, 300, 350, 400], "Ni in a cycle": [0.35, 0.015, 0.031, 0.008, 70, 130, 8.8], "Al in a cycle": [0.0057, 0.0093, 0.034, 0.033, 12, 38, 16], "Ni from the precursor alone, with no sink for its carbon": [0.32, 10, 28, 1.6, 0.2, 0.73, 5.5], "the same if its residues can form solids": [0.43, 16, 100, 11, 0.6, 0.23, 0.12], "Ni from the precursor alone, if its residues can form solids, and its carbon graphite, with no barrier": [0.35, 13, 120, 11, 0.6, 0.23, 0.12], "atoms from Al(CH3)3 alone, in one dose after a long exposure of the clean face": [0, 0, 0, 0.0084, 0.018, 0.29, 2.7], "still_changing_in_the_last_cycle": "50, 100, 175 to 250 and 325 to 350 °C", "earlier_cycles_that_did_grow_where_the_last_doesn't,_if_ten_or_more": {"200 °C": 12, "250 °C": 18, "275 °C": 17}, "where_the_layer_swings_from_cycle_to_cycle_so_that_the_last_ones'_mean_is_given": "375 °C", "C left in broken ligands by its first dose": [2.2, 3.2, 3.0, 3.9, 4.4, 5.2, 5.2], "at_50_°C_where_the_cycles_give_no_growth": {"left_on_each_nm2": {"H*": 6.1, "Ni*": 6.0, "Ni(CO)*": 3.9, "AlH(CH3)2*": 2.5}, "most_limiting_step": "Ni(CO)* → Ni* + CO*, in the dose and purge of Al(CH3)3. Its barrier on the bare face is 1.06 eV. Made ten times faster both ways, it raises the growth a few cycles later from 0.046 to 0.44, the most of 9 tried that pile up no residue. Over the last 20 of 200 more cycles the mean growth is 0.16 with that haste, and 0.0026 without. It makes a bare adatom, which real growth may not need."}}, "RPBE": {"outcomes": {"50 to 225 °C": "no growth of NiAl, with solid C favoured", "250 to 275 °C": "no growth of NiAl, with solid C favoured; the precursor by itself deposits more if its residues can form Ni3C (which is unstable to its elements at 300 °C, and so stands for an impure film)", "300 to 325 °C": "no growth of NiAl, with solid C favoured; the co-reactant by itself, from the clean face, goes on depositing its own metal; the precursor by itself deposits more if its residues can form Ni3C (which is unstable to its elements at 300 °C, and so stands for an impure film)", "350 °C": "no growth of NiAl, with solid C favoured; the co-reactant by itself, from the clean face, goes on depositing its own metal", "375 to 400 °C": "the cycles deposit an excess of the co-reactant's metal, with solid C favoured; the co-reactant by itself, from the clean face, goes on depositing its own metal", "425 to 650 °C": "unlimited growth, off the film's composition, with solid C favoured; the co-reactant by itself, from the clean face, goes on depositing its own metal"}, "°C": [100, 150, 200, 250, 300, 350, 400], "Ni in a cycle": [0.065, 0, 0.0085, 0, 0.024, 0.025, 0.034], "Al in a cycle": [0, 0, 0.014, 0, 0.039, 0.63, 6.6], "Ni from the precursor alone, with no sink for its carbon": [0, 0, 0.029, 0.33, 0.5, 0.4, 0.4], "the same if its residues can form solids": [0, 0, 0.031, 0.41, 1.1, 0.3, 0.25], "Ni from the precursor alone, if its residues can form solids, and its carbon graphite, with no barrier": [0, 0.023, 0.021, 0.056, 0.14, 0.26, 0.21], "atoms from Al(CH3)3 alone, in one dose after a long exposure of the clean face": [0.0064, 0, 0.0058, 0.0085, 0.22, 0.68, 6.3], "still_changing_in_the_last_cycle": "75 to 100 and 175 to 200 °C", "earlier_cycles_that_did_grow_where_the_last_doesn't,_if_ten_or_more": {"200 °C": 11, "225 °C": 14}, "C left in broken ligands by its first dose": [1.5, 1.6, 1.7, 1.9, 1.9, 1.8, 1.7], "at_350_°C_where_the_cycles_give_no_growth": {"left_on_each_nm2": {"Al*": 9.4, "CH2*": 3.1, "C*": 1.9, "Al(CH3)*": 1.8}, "most_limiting_step": "CH3* → CH2* + H*, in the dose and purge of Al(CH3)3. Its barrier on the bare face is 1.41 eV. Made ten times faster both ways, it raises the growth a few cycles later from 0.025 to 0.17, the most of 25 tried that pile up no residue. Over the last 20 of 200 more cycles the mean growth is 0.17 with that haste, and 0.025 without."}}, "rev-vdW-DF2, if every adsorbate crowds every other": {"50 to 100 °C": "no growth of NiAl, with solid C favoured", "125 to 150 °C": "unlimited growth, off the film's composition, with solid C favoured; the precursor by itself deposits more if its residues can form Ni3C (which is unstable to its elements at 300 °C, and so stands for an impure film)", "175 to 275 °C": "no growth of NiAl, with solid C favoured; the precursor by itself deposits more if its residues can form Ni3C (which is unstable to its elements at 300 °C, and so stands for an impure film)", "300 to 400 °C": "unlimited growth, off the film's composition, with solid C favoured; the precursor by itself deposits more if its residues can form Ni3C (which is unstable to its elements at 300 °C, and so stands for an impure film)", "425 to 450 °C": "unlimited growth, off the film's composition, with solid C favoured", "475 to 500 °C": "unlimited growth, with solid C favoured; the co-reactant by itself, from the clean face, goes on depositing its own metal", "525 to 650 °C": "unlimited growth, off the film's composition, with solid C favoured; the co-reactant by itself, from the clean face, goes on depositing its own metal"}}, "one_simulated_cycle": {"about": "Cycle 100 of rev-vdW-DF2's simulation at 250 °C, on each nm². Only the largest amounts are given.", "doses": [{"dose": "Ni(CO)4", "gases_given_off_less_taken_up": {"CO(g)": 26, "Ni(CO)4(g)": -6.4, "H2(g)": 0.031}, "left_after_its_purge": {"Ni*": 12, "CH2*": 7.2, "O*": 2.5, "C*": 0.13}, "change_in_solids": {"Ni(s)": 4.2, "Ni3Al(s)": 1.6, "Ni5Al3(s)": -0.53}}, {"dose": "Al(CH3)3", "gases_given_off_less_taken_up": {"CH3(g)": 7.5, "Al(CH3)3(g)": -3.4, "H2(g)": 0.13, "C2H4(g)": 0.058, "CH4(g)": 0.013}, "left_after_its_purge": {"Ni*": 12, "CH2*": 7.2, "O*": 2.5, "Al(CH3)*": 2.5, "C*": 0.18}, "change_in_solids": {"Ni(s)": -2.6, "Ni3Al(s)": 0.86}}, {"dose": "H2", "gases_given_off_less_taken_up": {"Al(CH3)3(g)": 0.8, "H2(g)": -0.17, "CH4(g)": 0.13, "CH3(g)": 0.0086}, "left_after_its_purge": {"Ni*": 12, "CH2*": 7.2, "O*": 2.5, "C*": 0.1}, "change_in_solids": {"Ni(s)": -1.6, "Ni3Al(s)": -0.84, "Ni5Al3(s)": 0.83, "NiAl(s)": 0.03}}]}, "simulated_window_up_to_400_°C": {"rev-vdW-DF2": "none", "r²SCAN+rVV10": "none", "optB88-vdW": "none", "RPBE": "none", "agreement": "No functional has one.", "rev-vdW-DF2, if every adsorbate crowds every other": "none", "self-limited growth, without the window's other conditions": {"rev-vdW-DF2": "none", "r²SCAN+rVV10": "none", "optB88-vdW": "75 °C", "RPBE": "none"}}}